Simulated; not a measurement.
{"formula": "Ag2Ga2Se3S", "space_group": "C2", "property": "point defect", "of": {"defect": "N on Se's site", "site": ["Se", "4c", 0.2429, 0.2359, 0.2699]}, "method": {"name": "HSE06 supercell at one k-point, with the atoms held where r²SCAN left them after a search in PBEsol, and corrected for its size", "program": "VASP 6.6.1, with our DFT code for the band gap and the permittivities, and pydefect 0.10.1 for the correction", "known_error": "Only two deep acceptors' levels were checked, which were 0.06 and 0.13 eV deeper than measured."}, "notes": ["Only the nearest neighbours are listed, so longer bonds may be left out.", "The remaining notes are on the crystal's structure and ground state.", "r²SCAN puts Cu's and Ag's filled d levels too high, so such a compound's gap is typically 0.6 to 1.1 eV too narrow, and can close."], "caution": "Some of these results are doubtful; see the notes after them.", "structure": {"cell": {"a": 12.29, "b": 6.011, "c": 5.883, "beta": 118.43}, "sites": [["Ag", "4c", 0.1139, 0, 0.8276], ["Ga", "4c", 0.1246, 0.4961, 0.3764], ["Se", "2a", 0, 0.7206, 0], ["Se", "4c", 0.2429, 0.2359, 0.2699], ["S", "2b", 0, 0.3002, 0.5]], "relaxed_in": "r²SCAN", "starting_structure": "a calculated one from the Materials Project"}, "values": {"host_band_gap_eV": 1.64, "stable_charges": [0, -1], "transition_levels": [{"charges": "0/-1", "above_valence_band_eV": null, "below_conduction_band_eV": null}]}, "ground_state": {"method": "r²SCAN", "program": "our DFT code", "energy_above_hull_meV_per_atom": 2, "magnetic_order": "none"}, "notes_on_the_results": {"notes": ["Charges from +1 to −1 were calculated, in a supercell of 48 atoms whose images lie 10.9 Å apart. There, at one mean-value k-point, away from Γ, VASP relaxed seven defect structures with PBEsol, and then, with r²SCAN, the best at each charge that the defect held. A relaxation stops, often at its first step in the second functional, once it is predicted to gain under 4 meV more in the first or 8 meV in the second, and that gain is counted. One that runs out of steps may have up to 50 meV left. The size correction (after Kumagai and Oba) uses a static permittivity of 10.1 to 10.4 by axis. Of two sites it is on the one that is lowest at a charge of −1, by 0.02 eV in PBEsol. Its other charges were started only there, and on another site its levels may differ.", "VASP then ran HSE06 on three of the defect's structures and on the perfect cell, with the atoms held. Those are the states that were stable in r²SCAN or might become so, and the hybrid hasn't tested any other charge. The valence-band top is the perfect cell's highest level, moved by r²SCAN's step from its k-point to the true top, and the gap of 1.6 eV is HSE06's by our DFT code.", "A carrier that is widely spread in r²SCAN isn't shown to be localised in the hybrid. In so small a cell its exchange with itself and the size correction then make its level too deep, so that isn't settled. In our tests such acceptors came out 0.15 to 0.35 eV deeper than measured.", "As the Fermi level rises through the gap, the defect's charge goes from 0 to −1. (0/−1) isn't settled, and came out 0.18 eV above the valence-band top and 1.46 eV below the conduction-band bottom. No positive state was found to be stable in the gap (though the crossing (+1/0) lies only 0.24 eV inside the valence band).", "Counting from the valence-band top, the study from r²SCAN's energies, in the same gap, has (0/−1) at 0.03 eV.", "At a charge of −1, it has 2 Ga at 1.88 Å and 2 Ag at 2.24 to 2.28 Å, where Se had 2 Ga at 2.41 Å and 2 Ag at 2.63 to 2.71 Å, and lies 0.3 Å off the site. At a charge of 0, with one unpaired electron and 36% of the atoms' spin on one N, it has 2 Ga at 1.90 Å and 2 Ag at 2.24 to 2.27 Å, where Se had 2 Ga at 2.41 Å and 2 Ag at 2.63 to 2.71 Å, and lies 0.3 Å off the site.", "At a charge of +1 at least one starting structure didn't settle, or rearranged the whole cell, and is left out."]}, "run_times": {"this_property": ["Our DFT code, r²SCAN single point (8 atoms, 60 k-points): 11 s on 4 vCPUs (AMD EPYC).", "Our DFT code, HSE06 single point with band energies (8 atoms, 75 k-points, bands at 1 k-point): 1.7 min on 16 vCPUs (AMD EPYC).", "Our DFT code, r²SCAN single point with band energies (8 atoms, 5×5×5 k-mesh, bands at 4 k-points): 20 s on 4 vCPUs (AMD EPYC).", "Our DFT code, r²SCAN DFPT Γ-point phonons, permittivity and Born charges with their ground state (8 atoms, 135 k-points, 594-point k-mesh for the density and further k-points of its own for the field's response): 5.2 min on 16 vCPUs (AMD EPYC).", "pydefect, finite-size charge corrections, 13 runs: 2 s each on 4 vCPUs, summing to 26 s.", "Its runs, timed or not, include those on the perfect crystal, and the semilocal search for the defect's structures."]}}